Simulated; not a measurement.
{"formula": "Sr6TiO8", "space_group": "Fm-3m", "property": "point defect", "of": {"defect": "interstitial O"}, "method": {"name": "HSE06 supercell at one k-point, with the atoms held where r²SCAN left them after a search in PBEsol, and corrected for its size", "program": "VASP 6.6.1, with our DFT code for the band gap and the permittivities, and pydefect 0.10.1 for the correction"}, "notes": ["Each charge's spin was chosen at a k-point that splits degenerate levels, and in PBEsol unless another came close there, so a higher one may be the true one. Only its likeliest places were calculated, so a lower one may have been missed. Only the nearest neighbours are listed, so longer bonds may be left out.", "The remaining notes are on the crystal's structure and ground state.", "In a wide-gap oxide of Ti, V, Nb, Ta, Mo or W, the gap in r²SCAN is typically 0 to 15% below the measured edge of absorption, by our tests."], "caution": "Some of these results are doubtful; see the notes after them.", "structure": {"cell": {"a": 10.024}, "sites": [["Sr", "24d", 0, 0.25, 0.25], ["Ti", "4a", 0, 0, 0], ["O", "8c", 0.25, 0.25, 0.25], ["O", "24e", 0.203, 0, 0]], "relaxed_in": "r²SCAN", "starting_structure": "a guess, made by putting other elements into a structure that a learned potential had relaxed, and scaling its cell"}, "values": {"host_band_gap_eV": 4.75, "stable_charges": [1, 0, -1, -2], "transition_levels": [{"charges": "+1/0", "above_valence_band_eV": 0.75, "below_conduction_band_eV": 4.0}, {"charges": "0/-1", "above_valence_band_eV": 2.72, "below_conduction_band_eV": 2.03}, {"charges": "-1/-2", "above_valence_band_eV": 2.77, "below_conduction_band_eV": 1.98}]}, "ground_state": {"method": "r²SCAN", "program": "our DFT code", "energy_above_hull_meV_per_atom": 74, "magnetic_order": "none"}, "notes_on_the_results": {"notes": ["Charges from +2 to −2 were calculated, in a supercell of 60 atoms whose images lie 10.0 Å apart. There, at one mean-value k-point, away from Γ, VASP relaxed 16 defect structures with PBEsol, and then, with r²SCAN, the best at each charge that the defect held. A relaxation stops, often at its first step in the second functional, once it is predicted to gain under 4 meV more in the first or 8 meV in the second, and that gain is counted. One that runs out of steps may have up to 50 meV left. The size correction (after Kumagai and Oba) uses a static permittivity of 21.", "VASP then ran HSE06 on four of the defect's structures and on the perfect cell, with the atoms held. Those are the states that were stable in r²SCAN or might become so, and the hybrid hasn't tested any other charge. The valence-band top is the perfect cell's highest level, moved by r²SCAN's step from its k-point to the true top, and the gap of 4.7 eV is HSE06's by our DFT code.", "As the Fermi level rises through the gap, the defect's charge goes from +1 to 0, then −1, then −2. (+1/0) lies 0.75 eV above the valence-band top and 4.00 eV below the conduction-band bottom. (0/−1) lies 2.72 eV above the valence-band top and 2.03 eV below the conduction-band bottom. (−1/−2) lies 2.77 eV above the valence-band top and 1.98 eV below the conduction-band bottom.", "Counting from the valence-band top, the study from r²SCAN's energies, in the same gap, has (+1/0) at 0.75 eV; (0/−1) at 2.55 eV; (−1/−2) at 2.73 eV.", "At a charge of −2, it has 3 Sr at 2.37 Å and 3 O at 2.73 Å. At a charge of −1, with one unpaired electron and 78% of the atoms' spin on one O, it has 1 O at 2.26 Å and 2 Sr at 2.51 to 2.55 Å. At a charge of 0, it has 1 O at 1.51 Å. At a charge of +1, with one unpaired electron and 90% of the atoms' spin on two O, it has 1 O at 1.38 Å.", "At a charge of +1, HSE06 leaves a force of 1.6 eV/Å, net of any in the perfect cell, on an atom, so that state might gain up to some tenths of an eV by relaxing.", "The charge −1 is stable by only 0.02 eV, which is within this method's error, so it may not be stable at all. In the study in r²SCAN, the last hole at a charge of +1 is bound hardly more deeply, if at all, than one that traps itself in the perfect crystal, which gains 0.67 eV with its self-interaction avoided. So it may belong or pass to the host, and that charge may not be stable. In such a compound of Ti, HSE06's gap may be too wide as well as too narrow, and the levels' depths err with it."], "on_the_method": {"known_error": "This sort of defect wasn't checked systematically, but donors' levels deeper than 0.1 eV were 0.3 eV from measured ones on average, and anion vacancies' 0.5 eV."}}, "run_times": {"this_property": ["Our DFT code, r²SCAN single point (15 atoms, 4×4×4 k-mesh): 6 s on 4 vCPUs (AMD EPYC).", "Our DFT code, HSE06 single point with band energies (15 atoms, 3×3×3 k-mesh, bands at 1 k-point): 20 s on 16 vCPUs (AMD EPYC).", "Our DFT code, r²SCAN single point with band energies (15 atoms, 4×4×4 k-mesh, bands at 4 k-points): 7 s on 4 vCPUs (AMD EPYC).", "Our DFT code, r²SCAN DFPT Γ-point phonons, permittivity and Born charges with their ground state (15 atoms, 4×4×4 k-mesh, further k-points of its own for the field's response): 46 s on 16 vCPUs (AMD EPYC).", "pydefect, finite-size charge corrections, 18 runs: 2 to 3 s each on 4 vCPUs (AMD EPYC), summing to 44 s.", "Its runs, timed or not, include those on the perfect crystal, and the semilocal search for the defect's structures."]}}